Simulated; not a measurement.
{"formula": "YMg", "space_group": "Pm-3m", "property": "the elastic constants, and the bulk, shear and Young's moduli", "method": {"name": "small strains, starting from the crystal as relaxed in r²SCAN+D4", "program": "our DFT code", "run_in": "r²SCAN+D4", "as_run": ["Our DFT code strained the relaxed crystal, in r²SCAN+D4."], "in_general": "The cell is strained slightly along each independent direction, its atoms are relaxed, and the elastic constants are read from the stresses, in the ground state's own method and magnetic order. The moduli are Hill's means for a dense polycrystal at 0 K. They say how a perfect crystal gives at first, and nothing of when it yields or breaks. Our DFT code, VASP or ABINIT gives the forces and stresses, and our own scripts fit the constants to them. Outside our DFT code they also relax the atoms, and they correct VASP's stress for its cutoff."}, "notes": ["Our DFT code strained the relaxed crystal, in r²SCAN+D4."], "caution": "Some of these results are doubtful; see the notes after them.", "structure": {"cell": {"a": 3.804}, "sites": [["Y", "1a", 0, 0, 0], ["Mg", "1b", 0.5, 0.5, 0.5]], "relaxed_in": "r²SCAN+D4", "starting_structure": "a measured one from the Crystallography Open Database"}, "values": {"bulk_modulus_in_GPa": 45, "shear_modulus_in_GPa": 26, "Young's_modulus_in_GPa": 65}, "notes_on_the_results": {"notes": ["Elastic constants in GPa (atoms relaxed under strains of about 2%): C₁₁ = 59.8, C₁₂ = 37.2, C₄₄ = 44.4.", "A polycrystal, by Hill's mean: bulk modulus 44.8 GPa, shear modulus 25.8 GPa, Young's modulus 64.9 GPa, Poisson's ratio 0.26. The crystal is so anisotropic that the mean is only a rough guide, since Reuss's and Voigt's bounds put the shear modulus between 20.4 and 31.2 GPa.", "A scan of these strained cells with the program dftd4 found no sharp step in D4."]}, "run_times": {"this_calculation": ["Our DFT code, r²SCAN+D4 relaxation in a fixed cell for the elastic constants, 2 runs (2 atoms, 22×22×22 k-mesh, 1 step): 8 to 9 s each on 16 vCPUs (AMD EPYC).", "Our DFT code, r²SCAN+D4 relaxation in a fixed cell for the elastic constants (2 atoms, 22×22×22 k-mesh, 1 step): 6 s on 4 vCPUs (AMD EPYC).", "dftd4, D4 dispersion coefficients under strain (2 atoms): 1 s on 4 vCPUs (Intel Xeon).", "Together these used 5.0 vCPU-minutes."]}}